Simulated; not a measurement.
{"formula": "C9H11N3O3S2", "space_group": "P-1", "property": "band gap", "method": {"name": "HSE06, without phonons or spin–orbit coupling, but for the values that name the coupling", "program": "dft", "known_error": "In our tests on crystals of molecules or rare-gas atoms, HSE06's gap was 2 to 4.6 eV narrower than our G₀W₀'s and 3.8 narrower than one measured band gap, though 0.3 above one edge of absorption."}, "notes": ["Coordinates of k are in the reciprocal axes of the conventional cell."], "values": {"band_gap_eV": 4.15, "gap_type": "indirect", "valence_top_at": "zone-boundary point k = (0, 0, 0.5)", "conduction_bottom_at": "zone-boundary point k = (0.5, 0.5, 0)", "least_direct_gap_eV": 4.21, "least_direct_gap_at": "zone-boundary point k = (0, 0, 0.5)", "band_gap_with_spin_orbit_eV": 4.15}, "structure": {"cell": {"a": 8.317, "b": 8.3, "c": 8.957, "alpha": 87.09, "beta": 74.63, "gamma": 64.71}, "sites": [["C", "2i", 0.0063, 0.2663, 0.464], ["C", "2i", 0.0167, 0.6905, 0.2863], ["C", "2i", 0.1014, 0.666, 0.1267], ["C", "2i", 0.1607, 0.2775, 0.4845], ["C", "2i", 0.2717, 0.6668, 0.0752], ["C", "2i", 0.2757, 0.7181, 0.3369], ["C", "2i", 0.3589, 0.6926, 0.1812], ["C", "2i", 0.3685, 1.0077, 0.8575], ["C", "2i", 0.4622, 0.0371, 0.2783], ["H", "2i", 0.0306, 0.6484, 0.048], ["H", "2i", 0.2453, 0.4696, 0.6834], ["H", "2i", 0.264, 0.9792, 0.8274], ["H", "2i", 0.3063, 0.1498, 0.8929], ["H", "2i", 0.3387, 0.6486, 0.952], ["H", "2i", 0.3546, 0.6124, 0.6513], ["H", "2i", 0.3339, 0.7424, 0.4233], ["H", "2i", 0.3536, 0.0173, 0.2469], ["H", "2i", 0.4043, 0.9344, 0.9574], ["H", "2i", 0.4934, 0.693, 0.1403], ["H", "2i", 0.493, 0.9628, 0.3793], ["O", "2i", 0.0762, 0.9164, 0.7044], ["O", "2i", 0.0979, 0.2599, 0.1749], ["O", "2i", 0.4754, 0.2974, 0.433], ["N", "2i", 0.1076, 0.7145, 0.3876], ["N", "2i", 0.147, 0.3046, 0.6351], ["N", "2i", 0.2409, 0.5915, 0.7073], ["S", "2i", 0.048, 0.757, 0.7059], ["S", "2i", 0.3593, 0.2729, 0.3405]], "relaxed_in": "r²SCAN+rVV10", "starting_structure": "a measured one from the Crystallography Open Database"}, "ground_state": {"method": "r²SCAN+rVV10", "program": "dft", "energy_above_hull_meV_per_atom": 263, "band_gap_eV": 3.37, "magnetic_order": "none"}, "notes_on_the_results": {"notes": ["Spin–orbit coupling doesn't change the gap in r²SCAN on this structure, and so is taken not to change HSE06's.", "The remaining notes are on the crystal's structure and ground state.", "Its volume ends 6% smaller than in the measured structure from which it began. The calculation leaves out thermal and zero-point expansion."]}, "run_times": {"this_property": ["HSE06 single point with band energies (56 atoms, 12 k-points, bands at 6 k-points): 26 s on 16 vCPUs (Intel Xeon).", "r²SCAN single point, 2 runs (56 atoms): 13 s (3×3×3 k-mesh) and 38 s (100 k-points) on 16 vCPUs (Intel Xeon).", "r²SCAN single point with band energies, 2 runs (56 atoms, 3×3×3 k-mesh): 14 s (bands at 29 k-points) and 53 s (bands at 107 k-points) on 16 vCPUs (Intel Xeon).", "r²SCAN+SOC single point with band energies (56 atoms, 3×3×3 k-mesh, with a search for the band edges over many further k-points): 28 s on 16 vCPUs (Intel Xeon).", "Together these used 46 vCPU-minutes.", "Of these, the runs added for a study of the band edges with spin–orbit coupling (methods run: r²SCAN, r²SCAN+SOC) used 39 vCPU-minutes.", "A calculation may also rest on runs that weren't added for it."]}}